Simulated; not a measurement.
{"formula": "Cs2RbTaTe4", "space_group": "I-42m", "property": "relaxed structure and formation energy", "method": {"name": "r²SCAN+rVV10", "program": "dft"}, "notes": ["A learned potential took the relaxation's first steps, and DFT finished it. No distortion of lower symmetry was looked for, except any that an order of spins or orbitals brings, so the crystal may be unstable against one.", "The values with spin–orbit coupling rest on a further run, with no atom moved. All the others leave it out.", "The hull is built from a list of measured and predicted phases of these elements, in the same method. Most of those were relaxed by a learned potential and then loosely by DFT, which in a few left the potential's cell as it was.", "In our tests the cohesive energies of 22 transition metals missed by 0.4 eV per atom on average, and a compound carries its elements' errors in proportion.", "The formation energy is relative to bcc Cs, bcc Rb, bcc Ta and trigonal Te.", "Our list of phases has no other structure of this formula, so none was compared.", "The gap in r²SCAN+rVV10 is typically 20 to 30% too narrow, by our tests.", "With spin–orbit coupling a gap in r²SCAN+rVV10 is usually too narrow, so it needn't be nearer the real one than the gap without."], "values": {"formation_energy_eV_per_atom": -0.965, "energy_above_hull_meV_per_atom": 55, "cohesive_energy_eV_per_atom": 3.56, "band_gap_eV": 1.68, "gap_is_direct": true, "least_direct_gap_eV": 1.68, "density_g_per_cm3": 4.81, "volume_Å3_per_atom": 45.03, "magnetic_order": "none", "formation_energy_with_spin_orbit_eV_per_atom": -0.964, "band_gap_with_spin_orbit_eV": 1.53, "least_direct_gap_with_spin_orbit_eV": 1.53, "dimensions_of_bonding": 3, "is_polar": false, "nearest_neighbours_Å": {"Ta–Te": 2.62, "Rb–Te": 3.55, "Cs–Te": 3.71}, "neighbours": {"Cs": "8 Te (4 at 3.71 and 4 at 4.42 Å) and 2 Cs at 4.35 Å [CsTe₈ triangular dodecahedron]", "Rb": "4 Te at 3.55 Å [RbTe₄, with angles of 74 and 130°]", "Ta": "4 Te at 2.62 Å [TaTe₄ tetrahedron]", "Te": "1 Ta at 2.62 Å, 1 Rb at 3.55 Å and 4 Cs (2 at 3.71 and 2 at 4.42 Å)"}, "lowest_mixture_of_other_formulas": [{"formula": "Cs3TaTe4", "space_group": "Pnma", "share_of_atoms": 0.667, "formation_energy_eV_per_atom": -1.042, "structure_is_by_analogy": true}, {"formula": "Rb3TaTe4", "space_group": "Pnma", "share_of_atoms": 0.333, "formation_energy_eV_per_atom": -0.977, "structure_is_by_analogy": true}], "energy_above_that_mixture_meV_per_atom": 55}, "structure": {"cell": {"a": 9.1, "c": 8.7}, "sites": [["Cs", "4c", 0, 0.5, 0], ["Rb", "2a", 0, 0, 0], ["Ta", "2b", 0, 0, 0.5], ["Te", "8i", 0.1664, 0.1664, 0.3261]], "relaxed_in": "r²SCAN+rVV10", "before_relaxation": {"source": "a calculated one from the Open Quantum Materials Database", "space_group": "I-42m", "cell": {"a": 9.301, "c": 8.908}, "sites": [["Cs", "4c", 0, 0.5, 0], ["Rb", "2a", 0, 0, 0], ["Ta", "2b", 0, 0, 0.5], ["Te", "8i", 0.164, 0.164, 0.3292]]}}, "notes_on_the_results": {"notes": ["The relaxed crystal is itself among the listed phases, one from OQMD.", "No moments survive from a start with parallel spins.", "The band gap is direct, at the zone-boundary point k = (1, 0, 0). Here k is in the reciprocal axes of the conventional cell."], "on_the_method": {"known_error": "On compounds with a large volume per atom in our tests, it missed measured formation enthalpies by 0.06 eV per atom and volumes by 1.7% on average. Its competing phases and elements may have used any of our builds. Put on one zero, their energies agreed within 0.13 meV per atom in nine of ten, but about one magnetic run in fifty ended in another state."}}, "run_times": {"relaxation_and_ground_state": ["The learned potential PET-MAD, first guess at the structure, which DFT may not use (8 atoms): 13 s on 4 vCPUs (AMD EPYC).", "r²SCAN+rVV10 single point, 2 runs (8 atoms, 3×3×3 k-mesh): 5 s and 8 s (spin-polarised) on 4 vCPUs (AMD EPYC).", "r²SCAN+rVV10 relaxation (8 atoms, 3×3×3 k-mesh, 6 steps): 17 s on 4 vCPUs (AMD EPYC).", "r²SCAN+rVV10 relaxation (8 atoms, 5×5×5 k-mesh, 2 steps): 8 s on 16 vCPUs (AMD EPYC).", "r²SCAN+rVV10 single point with band energies, 2 runs (8 atoms, 3×3×3 k-mesh): 9 s (bands at 3 k-points) and 21 s (bands at 38 k-points) on 4 vCPUs (AMD EPYC).", "r²SCAN+rVV10+SOC single point with band energies, 2 runs (8 atoms, 3×3×3 k-mesh): 10 s (bands at 8 k-points) and 11 s (with a search for the band edges over many further k-points) on 16 vCPUs (AMD EPYC).", "Together these used 13 vCPU-minutes."]}}